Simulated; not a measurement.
{"formula": "KCdZnBr5", "space_group": "C2/c", "property": "refractive index and optical absorption", "method": {"name": "r²SCAN+rVV10 by independent particles, moved to HSE06's gap, without excitons, local fields, phonons or spin–orbit coupling", "program": "dft", "known_error": "In our tests on 54 crystals with direct gaps over 1.2 eV, it missed the refractive index measured below the gap by 3% on average, while Abbe numbers were about a quarter too high, and absorption near the edge was often only half the measured."}, "notes": ["The onsets share the error of HSE06's gap. In our tests on 31 oxides and halides of Zn, Cd, Ga, In, Ge, Sn or Sb, HSE06's gap was nearly always narrower than the measured one, by 0.55 eV on average.", "The remaining notes are on the crystal's structure and ground state.", "The gap of a halide in r²SCAN+rVV10 is typically 25 to 35% too narrow, by our tests."], "caution": "Some of these results are doubtful; see the notes after them.", "values": {"refractive_index_at_long_wavelengths": 1.86, "electronic_permittivity": 3.45, "refractive_index_at_589_nm": 1.91, "refractive_index_at_589_nm_by_polarisation": {"at 11° from a": 1.89, "along b": 1.9, "at 11° from c": 1.93}, "birefringence_at_long_wavelengths": 0.04, "birefringence_at_589_nm": 0.045, "abbe_number": 24, "onset_of_direct_absorption_at_1_per_μm_eV": 4.01, "onset_above_band_gap_eV": 0.14, "onset_of_direct_absorption_at_10_per_μm_eV": 4.59, "direct_absorption_at_589_nm_per_μm": 0, "efficiency_of_an_ideal_solar_cell_0.5_μm_thick_by_direct_absorption_percent": 0.0}, "structure": {"cell": {"a": 9.116, "b": 12.126, "c": 9.65, "beta": 112.32}, "sites": [["K", "4e", 0, 0.3552, 0.25], ["Cd", "4a", 0, 0, 0], ["Zn", "4e", 0, 0.6849, 0.25], ["Br", "4e", 0, 0.0887, 0.25], ["Br", "8f", 0.1273, 0.207, 0.6196], ["Br", "8f", 0.1817, 0.4284, 0.9485]], "relaxed_in": "r²SCAN+rVV10", "starting_structure": "a calculated one from the Alexandria database"}, "ground_state": {"method": "r²SCAN+rVV10", "program": "dft", "energy_above_hull_meV_per_atom": 26, "magnetic_order": "none"}, "notes_on_the_results": {"notes": ["Every transition is moved up by 0.64 eV, which makes the least direct gap 3.90 eV, as in HSE06. The band gap in HSE06 is 3.87 eV, and without phonons nothing is absorbed between the two.", "The transition across r²SCAN+rVV10's least direct gap, at Γ, is forbidden or nearly so: its Kane energy 2|p|²/m is under 0.01 eV. The first transition at that point whose mean Kane energy is 1 eV or more lies 0.06 eV higher.", "Some polarisation reaches 1 per μm at 3.96 eV, and at 4.12 eV all of them do, a spread of 0.16 eV. The first polarisation lies at 56° from c and the last along b, 90° apart.", "Up to 11 eV, the mean ε₂, smoothed by 0.1 eV, has peaks of 3.4 at 6.5 eV and 4.8 at 8.3 eV.", "Spin–orbit coupling, which is left out, narrows the band gap by 0.06 eV, and may move the onsets by as much."]}, "run_times": {"this_property": ["HSE06 single point with band energies (16 atoms, 18 k-points, bands at 6 k-points): 17 s on 16 vCPUs (AMD EPYC).", "r²SCAN+rVV10 single point with independent-particle optics (16 atoms, 36 k-points, 18-point k-mesh for the optics, 162 bands, k·p interpolation between the k-points): 90 s on 4 vCPUs (Intel Xeon).", "r²SCAN+rVV10 single point with independent-particle optics (16 atoms, 36 k-points, 1 k-point for the optics, 36 empty bands): 50 s on 4 vCPUs (Intel Xeon).", "Together these used 14 vCPU-minutes."]}}